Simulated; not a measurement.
{"formula": "Rb3Pb2MnF9", "space_group": "P-3m1", "property": "band gap", "method": {"name": "HSE06, without phonons or spin–orbit coupling, but for the values that name the coupling", "program": "dft", "known_error": "In our tests on 44 magnetic insulators of 3d metals, HSE06 missed the measured gap, mostly an edge of absorption, by 0.7 eV on average, and was usually too wide."}, "notes": ["The least direct gap is taken within one spin.", "HSE06's band edges were sought on its k-mesh, at points where the ground state's bands lie at or near their edges, and where its own levels pointed to a narrower gap. So a place that symmetry doesn't fix is usually taken from those bands, and is only rough.", "Excitations within a partly filled d shell can absorb light far below this gap.", "That is with the moments along c, and is only an estimate, since a magnet's band edges may be other states in the two methods.", "Coordinates of k are in the reciprocal axes of the conventional cell.", "The remaining notes are on the crystal's structure and ground state.", "r²SCAN+U can choose the wrong magnetic order, or give one to a crystal that really has none."], "caution": "The crystal's structure or ground state is in some doubt; see the notes after the results.", "values": {"band_gap_eV": 4.23, "gap_type": "indirect", "valence_top_at": "near k = (0.37, 0, 0.16)", "conduction_bottom_at": "near k = (0, 0.28, 0.39)", "least_direct_gap_eV": 4.53, "least_direct_gap_at": "near k = (0, 0.44, 0.33)", "band_gap_with_spin_orbit_eV": 3.41, "sizes_of_the_largest_moments_within_atomic_spheres_μB": {"Mn": 4.25}}, "structure": {"cell": {"a": 6.502, "c": 7.969}, "sites": [["Rb", "1a", 0, 0, 0], ["Rb", "2d", "1/3", "2/3", 0.3381], ["Pb", "2d", "1/3", "2/3", 0.8162], ["Mn", "1b", 0, 0, 0.5], ["F", "3e", 0.5, 0, 0], ["F", "6i", 0.1528, 0.8472, 0.6525]], "relaxed_in": "r²SCAN+U (U = 1.7 eV on Mn)", "starting_structure": "a calculated one from the Alexandria database"}, "ground_state": {"method": "r²SCAN+U", "program": "dft", "energy_above_hull_meV_per_atom": 46, "band_gap_eV": 3.38, "band_gap_with_spin_orbit_eV": 2.56, "magnetic_order": "ferromagnetic", "kind_of_order_is_decided_in_this_method": false}, "notes_on_the_results": {"notes": ["Both edges belong to the majority spin.", "The gap with spin–orbit coupling is HSE06's, less the 0.82 eV that the coupling takes from the gap in r²SCAN+U on this structure.", "The remaining notes are on the crystal's structure and ground state.", "The magnetic order is undecided, since the lowest states are too close to rank with confidence.", "The gap depends on the order: in r²SCAN+U and on the same k-points, another state, with opposed spins and no net moment, has a gap that is 0.11 eV wider."]}, "run_times": {"this_property": ["HSE06 single point with band energies (15 atoms, 18 k-points, bands at 5 k-points, spin-polarised): 43 s on 16 vCPUs (Intel Xeon)."]}}